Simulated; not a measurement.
{"formula": "Ga2Se3", "space_group": "Cc", "property": "point defect", "of": {"defect": "N on Se's site", "site": ["Se", "4a", 0.1617, 0.0782, 0.3849]}, "method": {"name": "HSE06 supercell at one k-point, with the atoms held where r²SCAN left them after a search in PBEsol, and corrected for its size", "program": "VASP 6.6.1, with our DFT code for the band gap and the permittivities, and pydefect 0.10.1 for the correction", "known_error": "Only two deep acceptors' levels were checked, which were 0.06 and 0.13 eV deeper than measured; it binds localised holes less deeply than our study in r²SCAN, by up to 2 eV in the widest gaps."}, "notes": ["Only the nearest neighbours are listed, so longer bonds may be left out.", "The remaining notes are on the crystal's structure and ground state.", "The gap in r²SCAN is typically 20 to 30% too narrow, by our tests."], "caution": "The crystal's structure or ground state is in some doubt; see the notes after the results.", "values": {"host_band_gap_eV": 2.11, "stable_charges": [0, -1], "further_charges_may_be_stable": true, "transition_levels": [{"charges": "0/-1", "above_valence_band_eV": 0.09, "below_conduction_band_eV": 2.02}]}, "structure": {"cell": {"a": 6.727, "b": 11.829, "c": 6.696, "beta": 108.6}, "sites": [["Ga", "4a", 0, 0.085, 0], ["Ga", "4a", 0.032, 0.2514, 0.5036], ["Se", "4a", 0.1342, 0.4146, 0.3631], ["Se", "4a", 0.145, 0.2565, 0.8898], ["Se", "4a", 0.1617, 0.0782, 0.3849]], "relaxed_in": "r²SCAN", "starting_structure": "a measured one from the Crystallography Open Database"}, "ground_state": {"method": "r²SCAN", "program": "our DFT code", "energy_above_hull_meV_per_atom": 0, "magnetic_order": "none"}, "notes_on_the_results": {"notes": ["Charges from +1 to −1 were calculated, in a supercell of 50 atoms whose images lie 10.9 Å apart. There, at one mean-value k-point, away from Γ, VASP relaxed eight defect structures with PBEsol, and then, with r²SCAN, the best at each charge that the defect held. A relaxation stops, often at its first step in the second functional, once it is predicted to gain under 4 meV more in the first or 8 meV in the second, and that gain is counted. One that runs out of steps may have up to 50 meV left. The size correction (after Kumagai and Oba) uses a static permittivity of 9.5 to 12.0 by axis. Of three sites it is on the one that is lowest at a charge of −1, by 0.06 and 1.12 eV in PBEsol. Its other charges were started only there, and on another site its levels may differ.", "VASP then ran HSE06 on two of the defect's structures and on the perfect cell, with the atoms held. Those are the states that were stable in r²SCAN or might become so, and the hybrid hasn't tested any other charge. The valence-band top is the perfect cell's highest level, moved by r²SCAN's step from its k-point to the true top, and the gap of 2.1 eV is HSE06's by our DFT code.", "As the Fermi level rises through the gap, the defect's charge goes from 0 to −1. (0/−1) lies 0.09 eV above the valence-band top and 2.02 eV below the conduction-band bottom. No positive state was found to be stable in the gap (but no starting structure put a second hole into the first one's distortion).", "Counting from the valence-band top, the study from r²SCAN's energies, in the same gap, has (0/−1) at 0.29 eV. That study's energy at a charge of 0 isn't plain r²SCAN's, whose self-interaction tends to spread a carrier. The trapped hole's energy is taken from its orbital, as calculated in the same structure without that carrier.", "At a charge of −1, it has 3 Ga at 1.90 Å, where Se had 3 Ga at 2.46 Å, and lies 0.6 Å off the site. At a charge of 0, with one unpaired electron and 46% of the atoms' spin on one Se, it has 3 Ga at 1.91 Å, where Se had 3 Ga at 2.46 Å, and lies 0.6 Å off the site.", "The remaining notes are on the crystal's structure and ground state.", "Only estimates put some other structures of this formula higher, so one may still be lower. They rest partly on a stored DFT result in VASP's r²SCAN, shifted by a fit to the scale of our DFT code's r²SCAN, and partly on a structure that a learned potential relaxed, and DFT didn't."]}, "run_times": {"this_property": ["Our DFT code, r²SCAN single point (10 atoms, 36 k-points): 5 s on 4 vCPUs (AMD EPYC 9R05).", "Our DFT code, HSE06 single point with band energies (10 atoms, 36 k-points, bands at 1 k-point): 69 s on 16 vCPUs (AMD EPYC).", "Our DFT code, r²SCAN single point with band energies (10 atoms, 80 k-points, bands at 4 k-points): 47 s on 4 vCPUs (Intel Xeon).", "Our DFT code, r²SCAN DFPT Γ-point phonons, permittivity and Born charges with their ground state (10 atoms, 4×4×4 k-mesh, 6×6×6 k-mesh for the density and further k-points of its own for the field's response): 2.1 min on 16 vCPUs (AMD EPYC).", "pydefect, finite-size charge corrections, 13 runs: 1 to 4 s each on 4 vCPUs (AMD EPYC), summing to 33 s.", "Its runs, timed or not, include those on the perfect crystal, and the semilocal search for the defect's structures."]}}